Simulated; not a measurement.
{"formula": "C11H11NO4", "space_group": "P2_1", "property": "electric field gradients and quadrupole couplings", "method": {"name": "r²SCAN+rVV10", "program": "dft", "known_error": "In our tests on 74 crystals, 83 quadrupole couplings of various elements lay typically 10% from the measured ones, and within 25% four times in five, though small ones can be far off."}, "notes": ["The gradients are for atoms at rest. Vzz is the tensor's principal value of largest size. A coupling is the size of eQVzz/h, for the isotope's tabulated quadrupole moment Q (Stone, IAEA, INDC(NDS)-0833, 2021). A site's number counts its element's sites in the structure's order.", "Our tests had no ²H, and no ¹⁴N in a molecule. Where water or a CH₃, NH₃ or NH₄ group turns, a measured coupling is an average, and can be far smaller.", "The remaining notes are on the crystal's structure and ground state.", "In a crystal of molecules, the gap in r²SCAN+rVV10 was typically 35 to 45% narrower than by G₀W₀ in our tests."], "caution": "Some of these results are doubtful; see the notes after them.", "structure": {"cell": {"a": 7.185, "b": 6.119, "c": 11.406, "beta": 100.32}, "sites": [["C", "2a", 0.0018, -0.0058, 0.2401], ["C", "2a", 0.0307, 0.8236, 0.6207], ["C", "2a", 0.0634, 0.2256, 0.2801], ["C", "2a", 0.1263, 0.9034, 0.159], ["C", "2a", 0.1295, 1, 0.0483], ["C", "2a", 0.2302, 0.7554, 0.6124], ["C", "2a", 0.2443, 0.916, 0.9734], ["C", "2a", 0.2437, 0.725, 0.1936], ["C", "2a", 0.271, 0.24, 0.4609], ["C", "2a", 0.3571, 0.7336, 0.0071], ["C", "2a", 0.3571, 0.6389, 0.1179], ["H", "2a", 0.0077, 0.8902, 0.3186], ["H", "2a", 0.0348, 1.0023, 0.629], ["H", "2a", 0.0401, 0.1399, 0.02], ["H", "2a", 0.0454, 0.335, 0.2034], ["H", "2a", 0.1453, 0.502, 0.8059], ["H", "2a", 0.2459, 0.9929, 0.8878], ["H", "2a", 0.2471, 0.6528, 0.2807], ["H", "2a", 0.3759, 0.1995, 0.3068], ["H", "2a", 0.3944, 0.7184, 0.4951], ["H", "2a", 0.4446, 0.6667, 0.9477], ["H", "2a", 0.446, 0.4988, 0.1466], ["O", "2a", 0.0981, 0.2739, 0.4887], ["O", "2a", 0.2546, 0.7327, 0.5017], ["O", "2a", 0.3525, 0.7409, 0.7009], ["O", "2a", 0.4106, 0.2208, 0.5399], ["N", "2a", 0.2592, 0.2328, 0.3428]], "relaxed_in": "r²SCAN+rVV10", "starting_structure": "a measured one from the Crystallography Open Database"}, "values": {"sites": {"C1": {"Vzz_1e21_V_per_m2": -0.94, "asymmetry": 0.8}, "C2": {"Vzz_1e21_V_per_m2": 4.38, "asymmetry": 0.25}, "C3": {"Vzz_1e21_V_per_m2": 2.97, "asymmetry": 0.54}, "C4": {"Vzz_1e21_V_per_m2": 2.79, "asymmetry": 0.41}, "C5": {"Vzz_1e21_V_per_m2": 2.89, "asymmetry": 0.07}, "C6": {"Vzz_1e21_V_per_m2": 3.61, "asymmetry": 0.73}, "C7": {"Vzz_1e21_V_per_m2": 2.95, "asymmetry": 0.18}, "C8": {"Vzz_1e21_V_per_m2": 2.86, "asymmetry": 0.18}, "C9": {"Vzz_1e21_V_per_m2": -2.5, "asymmetry": 0.81}, "C10": {"Vzz_1e21_V_per_m2": 3.03, "asymmetry": 0.06}, "C11": {"Vzz_1e21_V_per_m2": 3.17, "asymmetry": 0.09}, "H1": {"Vzz_1e21_V_per_m2": 2.68, "asymmetry": 0.05, "isotope": "2H", "quadrupole_coupling_size_MHz": 0.185, "highest_NQR_line_MHz": 0.141}, "H2": {"Vzz_1e21_V_per_m2": 2.54, "asymmetry": 0.05, "isotope": "2H", "quadrupole_coupling_size_MHz": 0.175, "highest_NQR_line_MHz": 0.134}, "H3": {"Vzz_1e21_V_per_m2": 2.83, "asymmetry": 0.07, "isotope": "2H", "quadrupole_coupling_size_MHz": 0.196, "highest_NQR_line_MHz": 0.15}, "H4": {"Vzz_1e21_V_per_m2": 2.64, "asymmetry": 0.01, "isotope": "2H", "quadrupole_coupling_size_MHz": 0.182, "highest_NQR_line_MHz": 0.137}, "H5": {"Vzz_1e21_V_per_m2": 2.7, "asymmetry": 0.01, "isotope": "2H", "quadrupole_coupling_size_MHz": 0.187, "highest_NQR_line_MHz": 0.141}, "H6": {"Vzz_1e21_V_per_m2": 2.88, "asymmetry": 0.05, "isotope": "2H", "quadrupole_coupling_size_MHz": 0.199, "highest_NQR_line_MHz": 0.152}, "H7": {"Vzz_1e21_V_per_m2": 2.88, "asymmetry": 0.06, "isotope": "2H", "quadrupole_coupling_size_MHz": 0.199, "highest_NQR_line_MHz": 0.152}, "H8": {"Vzz_1e21_V_per_m2": 3.22, "asymmetry": 0.19, "isotope": "2H", "quadrupole_coupling_size_MHz": 0.222, "highest_NQR_line_MHz": 0.177}, "H9": {"Vzz_1e21_V_per_m2": 2.02, "asymmetry": 0.16, "isotope": "2H", "quadrupole_coupling_size_MHz": 0.139, "highest_NQR_line_MHz": 0.11}, "H10": {"Vzz_1e21_V_per_m2": 2.87, "asymmetry": 0.05, "isotope": "2H", "quadrupole_coupling_size_MHz": 0.198, "highest_NQR_line_MHz": 0.151}, "H11": {"Vzz_1e21_V_per_m2": 2.86, "asymmetry": 0.06, "isotope": "2H", "quadrupole_coupling_size_MHz": 0.198, "highest_NQR_line_MHz": 0.151}, "O1": {"Vzz_1e21_V_per_m2": 15.9, "asymmetry": 0.79, "isotope": "17O", "quadrupole_coupling_size_MHz": 9.84, "highest_NQR_line_MHz": 2.69}, "O2": {"Vzz_1e21_V_per_m2": 12.4, "asymmetry": 0.15, "isotope": "17O", "quadrupole_coupling_size_MHz": 7.69, "highest_NQR_line_MHz": 2.3}, "O3": {"Vzz_1e21_V_per_m2": -13.9, "asymmetry": 0.15, "isotope": "17O", "quadrupole_coupling_size_MHz": 8.63, "highest_NQR_line_MHz": 2.58}, "O4": {"Vzz_1e21_V_per_m2": -10.8, "asymmetry": 0.97, "isotope": "17O", "quadrupole_coupling_size_MHz": 6.71, "highest_NQR_line_MHz": 1.78}, "N": {"Vzz_1e21_V_per_m2": -8.58, "asymmetry": 0.26, "Vzz_axis": "at 85° to the line to its nearest atom, an H", "isotope": "14N", "quadrupole_coupling_size_MHz": 4.24, "highest_NQR_line_MHz": 3.46}}}, "ground_state": {"method": "r²SCAN+rVV10", "program": "dft", "energy_above_hull_meV_per_atom": 179, "magnetic_order": "none"}, "notes_on_the_results": {"notes": ["By Löwdin's projections, N's p orbital along the axis of Vzz holds 1.63 electrons, and the two across it 1.24 each on average. These counts move charge from anions to cations, so they compare only between sites with like neighbours, and to about 0.03 electron. In our tests such counts followed large changes of a gradient, but not always those of about 10%.", "Where the asymmetry is near 1, Vzz's sign and axis say little.", "The remaining notes are on the crystal's structure and ground state.", "Its volume ends 5% smaller than in the measured structure from which it began. The calculation leaves out thermal and zero-point expansion."]}, "run_times": {"this_property": ["r²SCAN+rVV10 single point with electric field gradients (54 atoms, 90 k-points): 24 s on 16 vCPUs (Intel Xeon).", "r²SCAN+rVV10 single point (54 atoms, 90 k-points): 41 s on 16 vCPUs (Intel Xeon).", "Together these used 17 vCPU-minutes."]}}